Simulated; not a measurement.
{"formula": "CaMg7Al5", "space_group": "Imm2", "property": "Bader charges", "method": {"name": "r²SCAN, with Bader's analysis of the density", "program": "our DFT code", "known_error": "In our tests on over 100 crystals, our DFT code's and VASP's mean charges of an element differed by 0.01 e in the median, and by about 0.3 e at most, in perchlorates, where our DFT code's match a calculation with all the electrons."}, "notes": ["Sites are numbered by element in the order of the structure's list, and are given only where an element's atoms differ by 0.05 e or more.", "A Bader charge is not an oxidation state: in a salt it's usually smaller, and in an alloy it also counts how the atoms share the space.", "Our own script averages the atoms' charges, and gives any maximum of the density on a bond between two like atoms of a non-metal or metalloid to those atoms.", "Electrons between the atoms, as in an electride, count as an atom's unless the density has a maximum there."], "structure": {"cell": {"a": 5.561, "b": 9.833, "c": 9.951}, "sites": [["Ca", "2a", 0, 0, 0], ["Mg", "2a", 0, 0, 0.3446], ["Mg", "2a", 0, 0, 0.641], ["Mg", "2b", 0, 0.5, 0.2697], ["Mg", "4d", 0, 0.2922, 0.4918], ["Mg", "4d", 0, 0.3507, 0.9898], ["Al", "2b", 0, 0.5, 0.7129], ["Al", "8e", 0.2496, 0.2448, 0.2407]], "relaxed_in": "r²SCAN", "starting_structure": "a calculated one from the Alexandria database"}, "values": {"mean_charges_e": {"Ca": 1.31, "Mg": 1.24, "Al": -1.87}, "charges_of_unlike_sites_e": {"Mg1": 1.2, "Mg2": 1.21, "Mg3": 1.14, "Mg4": 1.29, "Mg5": 1.27, "Al1": -1.14, "Al2": -2.05}, "mean_basin_volumes_Å3": {"Ca": 16.4, "Mg": 9.8, "Al": 36.2}, "electrons_outside_the_atoms_per_formula_unit": 0.63}, "ground_state": {"method": "r²SCAN", "program": "our DFT code", "energy_above_hull_meV_per_atom": 24, "magnetic_order": "none"}, "notes_on_the_results": {"notes": ["The density has maxima away from the nuclei, whose 0.63 electrons per formula unit belong to no atom.", "The basins leave out 2% of the cell, where the density is under 0.001 electrons per bohr³ or belongs to no atom."]}, "run_times": {"this_property": ["Our DFT code, r²SCAN single point with Bader charges (13 atoms, 320 k-points): 13 s on 16 vCPUs (AMD EPYC)."]}}